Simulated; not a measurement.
{"formula": "BaTa2Nb2O6", "space_group": "P4/mmm", "property": "electric field gradients and quadrupole couplings", "method": {"name": "r²SCAN", "program": "dft", "known_error": "In our tests on 74 crystals, 83 quadrupole couplings of various elements lay typically 10% from the measured ones, and within 25% four times in five, though small ones can be far off."}, "notes": ["The gradients are for atoms at rest. Vzz is the tensor's principal value of largest size. A coupling is the size of eQVzz/h, for the isotope's tabulated quadrupole moment Q (Stone, IAEA, INDC(NDS)-0833, 2021). A site's number counts its element's sites in the structure's order.", "Spin–orbit coupling is left out, which can move the gradients at and beside Ta. In our tests it moved some heavy elements' by next to nothing, and Bi's in Bi₂Se₃ by over half."], "caution": "Some of these results are doubtful; see the notes after them.", "values": {"sites": {"Ba": {"Vzz_1e21_V_per_m2": 0.36, "asymmetry": 0.0, "isotope": "137Ba", "quadrupole_coupling_size_MHz": 2.07, "highest_NQR_line_MHz": 1.04}, "Ta": {"Vzz_1e21_V_per_m2": -22.6, "asymmetry": 0.0, "isotope": "181Ta", "quadrupole_coupling_size_MHz": 1732, "highest_NQR_line_MHz": 371}, "Nb": {"Vzz_1e21_V_per_m2": -17.7, "asymmetry": 0.08, "Vzz_axis": "at right angles to c", "isotope": "93Nb", "quadrupole_coupling_size_MHz": 137, "highest_NQR_line_MHz": 22.8}, "O1": {"Vzz_1e21_V_per_m2": -1.02, "asymmetry": 0.0, "isotope": "17O", "quadrupole_coupling_size_MHz": 0.63, "highest_NQR_line_MHz": 0.189}, "O2": {"Vzz_1e21_V_per_m2": 4.4, "asymmetry": 0.0, "isotope": "17O", "quadrupole_coupling_size_MHz": 2.73, "highest_NQR_line_MHz": 0.818}, "O3": {"Vzz_1e21_V_per_m2": 1.68, "asymmetry": 0.11, "isotope": "17O", "quadrupole_coupling_size_MHz": 1.04, "highest_NQR_line_MHz": 0.311}}}, "structure": {"cell": {"a": 4.177, "c": 8.211}, "sites": [["Ba", "1a", 0, 0, 0], ["Ta", "2h", 0.5, 0.5, 0.2539], ["Nb", "2e", 0, 0.5, 0.5], ["O", "1b", 0, 0, 0.5], ["O", "1c", 0.5, 0.5, 0], ["O", "4i", 0, 0.5, 0.2397]], "relaxed_in": "r²SCAN", "starting_structure": "a calculated one, made by putting other elements into a structure from the Materials Project or the Crystallography Open Database and relaxing it with the learned potential PET-OMat"}, "ground_state": {"method": "r²SCAN", "program": "dft", "energy_above_hull_meV_per_atom": 10, "magnetic_order": "none"}, "notes_on_the_results": {"notes": ["Among the atoms of Nb, Vzz lies along 2 different directions.", "By Löwdin's projections, Nb's d orbitals hold 3.94 electrons, and dxy + dx²−y² − (dxz + dyz)/2 − dz² is −1.00, with z along the axis of Vzz. These counts move charge from anions to cations, so they compare only between sites with like neighbours, and to about 0.03 electron. A positive imbalance makes Vzz more positive, but uneven p orbitals, which aren't counted, often outweigh it.", "At Ba, Ta, O1, O2 and O3, a coarser mesh of k-points may change the gradient by up to a quarter, or by 0.04 × 10²¹ V/m² where it is small."]}, "run_times": {"this_property": ["r²SCAN single point with electric field gradients (11 atoms, 1,280 k-points): 9 s on 16 vCPUs (AMD EPYC).", "r²SCAN single point with electric field gradients (11 atoms, 576 k-points): 17 s on 4 vCPUs (AMD EPYC).", "r²SCAN single point (11 atoms, 576 k-points): 13 s on 4 vCPUs (AMD EPYC).", "Together these used 4.4 vCPU-minutes."]}}